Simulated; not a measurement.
{"formula": "CaCN2", "space_group": "P2_1/c", "property": "band gap", "method": {"name": "HSE06, without phonons or spin–orbit coupling, but for the values that name the coupling", "program": "dft", "known_error": "In our tests on crystals other than halides to which it gave 4 to 6 eV, HSE06 missed 14 measured band gaps by 0.4 eV on average, nearly always too narrow, and 28 edges of absorption by as much, either way."}, "notes": ["HSE06's band edges were sought on its k-mesh, at points where the ground state's bands lie at or near their edges, and where its own levels pointed to a narrower gap. So a place that symmetry doesn't fix is usually taken from those bands, and is only rough.", "Coordinates of k are in the reciprocal axes of the conventional cell."], "structure": {"cell": {"a": 6.183, "b": 6.081, "c": 6.698, "beta": 116.68}, "sites": [["Ca", "4e", 0.2347, 0.1388, 0.2638], ["C", "4e", 0.2211, 0.6399, 0.1522], ["N", "4e", 0.0702, 0.7193, 0.6319], ["N", "4e", 0.3701, 0.0025, 0.6704]], "relaxed_in": "r²SCAN", "starting_structure": "a calculated one from the Alexandria database"}, "values": {"band_gap_eV": 5.41, "gap_type": "indirect, but nearly direct", "valence_top_at": "near k = (0.5, 0.46, 0)", "conduction_bottom_at": "near k = (0.36, 0.33, 0.06)", "least_direct_gap_eV": 5.43, "least_direct_gap_at": "near k = (0.5, 0.4, 0)", "band_gap_with_spin_orbit_eV": 5.41}, "ground_state": {"method": "r²SCAN", "program": "dft", "energy_above_hull_meV_per_atom": 67, "band_gap_eV": 4.49, "magnetic_order": "none"}, "notes_on_the_results": {"notes": ["At their nearest, the two edges' k-points lie 0.19 Å⁻¹ apart.", "Spin–orbit coupling doesn't change the gap in r²SCAN on this structure, and so is taken not to change HSE06's.", "The remaining notes are on the crystal's structure and ground state.", "The crystal lies 67 meV per atom above another structure of this formula, a measured one (COD 1539973) in space group R-3m."]}, "run_times": {"this_property": ["HSE06 single point with band energies (16 atoms, 3×3×3 k-mesh, bands at 12 k-points): 31 s on 16 vCPUs (Intel Xeon).", "r²SCAN+SOC single point with band energies (16 atoms, 48 k-points, with a search for the band edges over many further k-points): 24 s on 16 vCPUs (Intel Xeon).", "Together these used 15 vCPU-minutes.", "Of these, the runs added for a study of the band edges with spin–orbit coupling (methods run: r²SCAN+SOC) used 6.4 vCPU-minutes.", "A calculation may also rest on runs that weren't added for it."]}}